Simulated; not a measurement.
{"formula": "BaCaZnP2", "space_group": "Cmc2_1", "property": "electronic permittivity and Born charges", "method": {"name": "HSE06 perturbation theory, with the ions held, on the structure from r²SCAN+rVV10", "program": "dft", "known_error": "In our tests of HSE06 on 19 crystals without moments, the electronic permittivity was typically 2% from the measured one, and at worst 35% too low."}, "notes": ["Those differ slightly, which adds to the error of any difference between the runs, and can by itself fail a check.", "The structure's stability wasn't tested in HSE06."], "caution": "Some of these results are doubtful; see the notes after them.", "structure": {"cell": {"a": 4.205, "b": 16.826, "c": 6.932}, "sites": [["Ba", "4a", 0, 0.2021, 0], ["Ca", "4a", 0, 0.0251, 0.2988], ["Zn", "4a", 0, 0.4114, 0.1404], ["P", "4a", 0, 0.1563, 0.5543], ["P", "4a", 0, 0.446, 0.5078]], "relaxed_in": "r²SCAN+rVV10", "starting_structure": "a calculated one from the Open Quantum Materials Database"}, "values": {"electronic_permittivity": null, "refractive_index": null, "principal_refractive_indices": null, "birefringence": null, "reflectance_below_the_gap": null, "electronic_polarisability_Å3_per_formula_unit": null, "electronic_permittivity_tensor": null, "born_charges_e": null}, "ground_state": {"method": "r²SCAN+rVV10", "program": "dft", "energy_above_hull_meV_per_atom": 0, "magnetic_order": "none"}, "notes_on_the_results": {"notes": ["The numbers that follow are only as calculated, and are too unsure to count as results. The response to a field didn't converge with the k-points of our usual mesh, and no finer one was run.", "Electronic permittivity ε∞, with the ions held: 8.03 along a, 8.00 along b and 8.03 along c, with a mean of 8.02. Well below the gap and above the vibrations, the mean gives a refractive index of 2.832, and the birefringence is 0.004.", "Born charges in e, as means over directions: Ba +2.74 (principal values +2.05, +2.34 and +3.82), Ca +2.04 (principal values +1.49, +2.31 and +2.33), Zn +1.64 (principal values +1.36, +1.64 and +1.92), P1 −3.20, P2 −3.22 (principal values −3.53, −3.22 and −2.92).", "Where the gap without exact exchange is narrow or closed, as it is here, HSE06's electronic permittivity can be far off.", "The remaining notes are on the crystal's structure and ground state.", "At its size, the gap in r²SCAN+rVV10 is typically 20 to 40% too narrow, by our tests, and can be under half the real one."]}, "run_times": {"this_property": ["HSE06 single point (10 atoms, 36 k-points): 11 s on 16 vCPUs (AMD EPYC).", "HSE06 DFPT permittivity and Born charges with their ground state (10 atoms, 36 k-points): 8.9 min on 32 vCPUs (AMD EPYC).", "r²SCAN DFPT permittivity and Born charges with their ground state (10 atoms, 36 k-points): 45 s on 16 vCPUs (AMD EPYC).", "r²SCAN DFPT permittivity and Born charges with their ground state (10 atoms, 135 k-points, further k-points of its own for the field's response): 64 s on 16 vCPUs (AMD EPYC).", "Together these used 5.3 vCPU-hours."]}}